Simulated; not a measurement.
{"formula": "TbRu2P2", "space_group": "I4/mmm", "property": "plasma frequency and Fermi velocity", "method": {"name": "r²SCAN", "program": "Our DFT code and BoltzTraP2 26.3.1", "known_error": "In our tests on 28 metals, its plasma frequencies missed the measured ones by 13% in the median and were mostly too high, most of all in the magnets Fe and FeSn, at 1.7 and 2.6 times the measured."}, "notes": ["BoltzTraP2 interpolated the bands from 264 irreducible k-points. The sums over the Fermi surface are at 300 K, without spin–orbit coupling. The plasma frequency is Drude's, unscreened. All electrons are taken to have one mean free path λ, which isn't calculated. Correlations that make electrons heavier are left out.", "The remaining notes are on the crystal's structure and ground state.", "Tb is calculated as trivalent, with its 4f electrons held in the core, so their moment and levels are left out. Its PAW file is pslibrary's, regenerated with an added f projector that was set by agreement with VASP."], "values": {"plasma_frequency_eV": 4.34, "rms_fermi_velocity_1e5_m_per_s": 5.43, "resistivity_times_mean_free_path_1e-16_ohm_m2": 15.8, "lowest_plasma_frequency_eV": 3.73, "highest_plasma_frequency_eV": 5.35, "resistivity_times_mean_free_path_along_best_axis_1e-16_ohm_m2": 11.3, "resistivity_times_mean_free_path_along_worst_axis_1e-16_ohm_m2": 19.8}, "structure": {"cell": {"a": 4.033, "c": 9.575}, "sites": [["Tb", "2a", 0, 0, 0], ["Ru", "4d", 0, 0.5, 0.25], ["P", "4e", 0, 0, 0.3739]], "relaxed_in": "r²SCAN", "starting_structure": "a calculated one from the Materials Project"}, "ground_state": {"method": "r²SCAN", "program": "our DFT code", "energy_above_hull_meV_per_atom": 0, "magnetic_order_without_4f_moments": "none"}, "notes_on_the_results": {"notes": ["The plasma frequency is 3.73 eV in the ab plane and 5.35 along c, with a root mean square of 4.34. On their own k-mesh, these sums have 0.38 states per eV and atom at the Fermi level.", "The resistivity times λ is 19.8 × 10⁻¹⁶ Ω m² in the ab plane and 11.3 along c, with a harmonic mean of 15.8."]}, "run_times": {"this_property": ["Our DFT code, r²SCAN single point with band energies, 3 runs (5 atoms, 576 k-points): from 8 s (bands at 100 k-points) to 11 s (bands at 320 k-points) on 4 vCPUs (AMD EPYC), summing to 30 s.", "BoltzTraP2, band interpolation and Boltzmann transport, 2 runs (5 atoms, 4 bands): 5 s (100 irreducible k-points) and 6 s (264 irreducible k-points) on 4 vCPUs (AMD EPYC).", "Together these used 2.7 vCPU-minutes."]}}